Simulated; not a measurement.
{"formula": "Cs3(NH3)4F3", "space_group": "I-43d", "property": "lattice thermal conductivity", "of": {"temperature_K": 300}, "method": {"name": "the phonons' Boltzmann equation with three-phonon, four-phonon and isotope scattering, and wave-like tunnelling between branches, on forces from r²SCAN", "program": "The DFT code, phono3py 4.13 and FourPhonon 1.3, with our own scripts for the force constants", "known_error": "In our tests near 300 K, some in PBEsol, crystals that were too anharmonic for this method or had imaginary modes came out at 0.3 to 4 times the measured value."}, "notes": ["The crystal is taken as perfectly ordered, and any mixing of its elements on one kind of site, as in a solid solution, would usually lower the conductivity, and greatly if their masses differ widely.", "Wavevectors q are in the reciprocal axes of the conventional cell.", "The remaining notes are on the crystal's structure and ground state.", "The gap in r²SCAN is typically 20 to 30% too narrow, by our tests."], "caution": "Some of these results are doubtful; see the notes after them.", "structure": {"cell": {"a": 10.267}, "sites": [["Cs", "12a", 0.375, 0, 0.25], ["N", "16c", 0.0968, 0.0968, 0.0968], ["H", "48e", 0.0195, 0.0591, 0.1471], ["F", "12b", 0.875, 0, 0.25]], "relaxed_in": "r²SCAN", "starting_structure": "a calculated one from the Materials Project"}, "values": {"conductivity_W_per_m_K": null}, "ground_state": {"method": "r²SCAN", "program": "dft", "energy_above_hull_meV_per_atom": 0, "magnetic_order": "none"}, "notes_on_the_results": {"notes": ["The conductivity isn't settled, since the calculation gives its phonons a mean width of 17.0% of their frequencies, counting none as over 100%, which is too wide for the method, whose limit is 8%. That width may be the method's error, since the crystal has stiff bonds, with phonons up to 3433 cm⁻¹, and where such bonds swing, as in a molecular ion, this method can overstate four-phonon scattering. Without four-phonon scattering, whose calculated rates are unsure once they are so high, the mean width would be 7.1%. The fitted force constants give no imaginary phonon.", "The solution itself came to 1.41 W/(m K), as a mean over directions. That and the figures below may be far off, and count as no values. In our tests, crystals that were too anharmonic mostly came out at 0.4 to 0.9 times their measured conductivities, but CuI at 4 times. The force constants were fitted to the forces in 32 randomly displaced supercells, with Born charges found by perturbation theory with r²SCAN.", "The heat capacity is 1.83 MJ/(m³ K). In displacements as large as classical thermal motion's, the cubic forces are 21% of the harmonic ones. The strongest bonds set that figure, which says little of a loosely held atom. Over all the modes, most of which carry little heat, the phonons' widths are on average 17.0% of their frequencies, and would be 7.1% without four-phonon scattering. Four-phonon collisions make 21% of the scattering of those that carry the heat.", "Half of the heat is carried by phonons below 29 cm⁻¹, and nine tenths below 42, in a spectrum that reaches 3433 and whose widest gap runs from 1727 to 3292. Half is carried by free paths of over 15 nm, in modes that hold 0.47% of the heat capacity. Half is carried by phonons that are faster than 1.6 km/s, and half by those that live longer than 9.1 ps. These medians follow whichever modes still carry the heat, so more scattering can raise them.", "By frequency, 18% of the heat is carried below 20 cm⁻¹, and from there, in steps of 10 cm⁻¹, the shares are 55, 9, 12 and 2%, with 3% above 60. By branch, counted from the lowest at each wavevector, the first 6 carry 29, 24, 37, 1, 1 and 0%, and the other 126 together 9%.", "These are the 8 modes with the largest shares of the heat on this mesh of 125 wavevectors, each with its number of equivalent wavevectors, its frequency, speed and lifetime, and their joint share: branch 3 at q = (1/5, 1/5, 0), ×12, 30 cm⁻¹, 3.0 km/s, 12 ps, 29.8%; branch 1 at q = (1/5, 1/5, 0), ×12, 15 cm⁻¹, 1.6 km/s, 14 ps, 10.5%; branch 1 at q = (2/5, 1/5, 1/5), ×24, 25 cm⁻¹, 1.5 km/s, 8.5 ps, 7.9%; branch 2 at q = (1/5, 1/5, 0), ×12, 15 cm⁻¹, 1.6 km/s, 10 ps, 7.6%; branch 2 at q = (2/5, 1/5, 1/5), ×24, 26 cm⁻¹, 1.5 km/s, 7.0 ps, 6.9%; branch 3 at q = (2/5, 0, 0), ×6, 40 cm⁻¹, 2.5 km/s, 7.6 ps, 5.8%; branch 1 at q = (2/5, 2/5, 0), ×12, 29 cm⁻¹, 1.4 km/s, 9.8 ps, 3.8%; branch 2 at q = (3/5, 1/5, 0), ×24, 32 cm⁻¹, 1.3 km/s, 4.8 ps, 2.9%. The modes nearest Γ also stand for the longer waves that the mesh misses, so their shares, and those of the lowest frequencies, depend on the mesh. The four-phonon rates are sampled at random, so the lifetime and share of a mode that is scattered mostly that way can be far off.", "It would be 10% higher without four-phonon scattering, the same with one isotope of each element, and the same by relaxation times. Tunnelling between modes gives 68% of it, or 0.95 W/(m K), which is left out of the shares of the heat above. Our own correction for the longest sound waves, which phono3py's mesh samples poorly, gives 8% of the conductivity. In grains of 100 nm, whose walls scatter every phonon, it is 1.32 W/(m K), or 94% as much. That includes 0.95 W/(m K) of tunnelling, which was calculated again with the walls' scattering added to the modes' widths. Of the heat in those grains, tunnelling aside, half is carried below 29 cm⁻¹ and nine tenths below 48, and the lowest three branches carry 87%. Tunnelling isn't calculated again for the mean values without four-phonon scattering and with one isotope of each element, but is held at 0.95 W/(m K).", "By the fitted force constants, the lowest optical mode at Γ is 49 cm⁻¹, with 96% of its kinetic energy on Cs; and the lowest mode of the waves that double the cell, at N, is 34 cm⁻¹, moving the atoms mostly across the wavevector, with 86% of its kinetic energy on Cs. Under 40 cm⁻¹ the fit can be off by tens of cm⁻¹, and can hide a weak instability. A mode can be low because its atoms are heavy, so these shares needn't show which atom is held most loosely.", "At 300 K its phonons are strongly damped. Heat then also shifts their frequencies, which is left out, and can change the value by a third or more. The widths and the four-phonon share may be too high, and the conductivity too low, since the crystal has stiff bonds, with phonons up to 3433 cm⁻¹, and where such bonds swing, as in a molecular ion, this method can overstate four-phonon scattering. Hydrogen's zero-point motion is large, and its effect on the force constants is left out. In our test, r²SCAN gave LiH 1.5 times its measured conductivity, and NaH 3 times a pressed pellet's.", "A separate calculation of its harmonic spectrum, by frozen waves, found no imaginary mode at its own wavevectors."]}, "run_times": {"this_property": ["Drawing of randomly displaced supercells: 3 s on 4 vCPUs (AMD EPYC).", "r²SCAN single point, 36 runs: from 9 s (220 atoms, 1 k-point) to 29 s (220 atoms, 4 k-points) on 16 vCPUs (AMD EPYC), summing to 9.9 min.", "r²SCAN DFPT permittivity and Born charges with their ground state (44 atoms, 3×3×3 k-mesh, further k-points of its own for the field's response): 25 s on 16 vCPUs (AMD EPYC).", "phono3py and FourPhonon, phonon Boltzmann transport with three-phonon scattering and randomly sampled four-phonon processes, after a fit of force constants to given forces (44 atoms, 125 three-phonon q-points): 3.0 min on 16 vCPUs (AMD EPYC).", "Together these used 3.6 vCPU-hours."]}}